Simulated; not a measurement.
{"formula": "CaPt2Zn3", "space_group": "Cmcm", "property": "relaxed structure and formation energy", "method": {"name": "r²SCAN", "program": "our DFT code", "known_error": "On alloys and other crystals with few anions or none in our tests, it missed measured formation enthalpies by 0.05 eV per atom and volumes by 1.5% on average. Its competing phases and elements may have used any of our builds. Put on one zero, their energies agreed within 0.13 meV per atom in nine of ten, but about one magnetic run in fifty ended in another state."}, "notes": ["A learned potential took the relaxation's first steps, and DFT finished it. No distortion of lower symmetry was looked for, except any that an order of spins or orbitals brings, so the crystal may be unstable against one.", "The values with spin–orbit coupling rest on a further run, with no atom moved. All the others leave it out. In our tests on six compounds, our DFT code and VASP differed by 0.01 eV per atom on average in the coupling's effect on the formation energy.", "The hull is built from a list of measured and predicted phases of these elements, in the same method. Most of those were relaxed by a learned potential and then loosely by DFT, which in a few left the potential's cell as it was.", "In our tests the cohesive energies of 22 transition metals missed by 0.4 eV per atom on average, and a compound carries its elements' errors in proportion.", "The states at the Fermi level are averaged over about 0.1 eV.", "A label such as Zn1 counts that element's sites, in the structure's order.", "The formation energy is relative to fcc Ca, fcc Pt and hcp Zn."], "structure": {"cell": {"a": 9.383, "b": 8.276, "c": 5.567}, "sites": [["Ca", "4c", 0, 0.1487, 0.25], ["Pt", "8e", 0.2718, 0, 0], ["Zn", "4c", 0, 0.5361, 0.25], ["Zn", "8g", 0.1844, 0.765, 0.25]], "relaxed_in": "r²SCAN", "before_relaxation": {"source": "a calculated one from the Alexandria database", "space_group": "Cmcm", "cell": {"a": 9.43, "b": 8.397, "c": 5.608}, "sites": [["Ca", "4c", 0, 0.1468, 0.25], ["Pt", "8e", 0.2689, 0, 0], ["Zn", "4c", 0, 0.5295, 0.25], ["Zn", "8g", 0.1793, 0.7651, 0.25]]}}, "values": {"formation_energy_eV_per_atom": -0.672, "energy_above_hull_meV_per_atom": 57, "cohesive_energy_eV_per_atom": 3.65, "band_gap_eV": 0.0, "states_at_fermi_level_per_eV_per_atom": 0.3, "unenhanced_sommerfeld_coefficient_mJ_per_K2_per_mol_of_atoms": 0.71, "density_g_per_cm3": 9.63, "volume_Å3_per_atom": 18.01, "magnetic_order": "none", "formation_energy_with_spin_orbit_eV_per_atom": -0.654, "band_gap_with_spin_orbit_eV": 0.0, "states_at_fermi_level_with_spin_orbit_per_eV_per_atom": 0.3, "dimensions_of_bonding": 3, "is_polar": false, "nearest_neighbours_Å": {"Pt–Zn": 2.53, "Zn–Zn": 2.57, "Ca–Zn": 3.11}, "neighbours": {"Ca": "9 Zn at 3.11 to 3.62 Å, 4 Pt at 3.16 Å and 2 Ca at 3.72 Å", "Pt": "6 Zn (2 at 2.53, 2 at 2.57 and 2 at 2.63 Å), 2 Pt at 2.78 Å and 2 Ca at 3.16 Å", "Zn1": "4 Zn (2 at 2.57 and 2 at 2.85 Å), 4 Pt at 2.57 Å and 1 Ca at 3.21 Å", "Zn2": "4 Pt (2 at 2.53 and 2 at 2.63 Å), 3 Zn (1 at 2.57 and 2 at 3.05 Å) and 4 Ca (1 at 3.11, 2 at 3.35 and 1 at 3.62 Å) [1 more Zn at 3.46 Å]"}, "lowest_mixture_of_other_formulas": [{"formula": "CaPt2Zn4", "space_group": "P4_2/mnm", "share_of_atoms": 0.778, "formation_energy_eV_per_atom": -0.65, "structure_is_from": "Alexandria"}, {"formula": "CaPt2Zn", "space_group": "R-3m", "share_of_atoms": 0.222, "formation_energy_eV_per_atom": -0.917, "structure_is_by_analogy": true}], "energy_above_that_mixture_meV_per_atom": 37}, "notes_on_the_results": {"notes": ["The crystal lies 57 meV per atom above another structure of this formula, one built by analogy with a form of CaNi₂Zn₃, in space group P6/mmm. That structure has a formation energy of −0.729 eV per atom and 17.6 Å³ per atom, and is listed with 18 atoms in its primitive cell. On its own mesh of k-points, that structure's gap is zero in r²SCAN.", "No lower state came from starting with parallel spins."]}, "run_times": {"relaxation_and_ground_state": ["The learned potential PET-MAD, first guess at the structure, which DFT may not use (12 atoms): 16 s on 4 vCPUs (AMD EPYC).", "Our DFT code, r²SCAN single point, 4 runs (12 atoms): from 16 s (180 k-points, light settings) to 31 s (180 k-points, spin-polarised, light settings) on 4 vCPUs (Intel Xeon), summing to 1.7 min.", "Our DFT code, r²SCAN single point (12 atoms, 420 k-points): 10 s on 16 vCPUs (Intel Xeon).", "Our DFT code, r²SCAN relaxation (12 atoms, 180 k-points, 6 steps): 18 s on 16 vCPUs (Intel Xeon).", "Our DFT code, r²SCAN single point with band energies (12 atoms, 200 k-points, bands at 168 k-points): 75 s on 16 vCPUs (Intel Xeon).", "Our DFT code, r²SCAN single point with density of states (12 atoms, 90 k-points, 720-point k-mesh for the density of states): 19 s on 16 vCPUs (Intel Xeon).", "Our DFT code, r²SCAN+SOC single point with density of states (12 atoms, 90 k-points, 720-point k-mesh for the density of states): 83 s on 16 vCPUs (Intel Xeon).", "Together these used 62 vCPU-minutes."]}}